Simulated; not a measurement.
{"formula": "CaRhP", "space_group": "P2_13", "property": "relaxed structure and formation energy", "method": {"name": "r²SCAN", "program": "dft", "known_error": "On compounds other than oxides and halides in our tests, it missed measured formation enthalpies by 0.06 eV per atom and volumes by 1.6% on average. Its competing phases and elements may have used any of our builds. Put on one zero, their energies agreed within 0.13 meV per atom in nine of ten, but about one magnetic run in fifty ended in another state."}, "notes": ["A learned potential took the relaxation's first steps, and DFT finished it. No distortion of lower symmetry was looked for, except any that an order of spins or orbitals brings, so the crystal may be unstable against one.", "The hull is built from a list of measured and predicted phases of these elements, in the same method. Most of those were relaxed by a learned potential and then loosely by DFT, which in a few left the potential's cell as it was.", "In our tests the cohesive energies of 22 transition metals missed by 0.4 eV per atom on average, and a compound carries its elements' errors in proportion.", "The states at the Fermi level are averaged over about 0.1 eV.", "The formation energy is relative to fcc Ca, fcc Rh and black P (measured enthalpies usually start from red P or else from white P, which lies higher).", "Our list of phases has no other structure of this formula, so none was compared."], "structure": {"cell": {"a": 6.167}, "sites": [["Ca", "4a", 0.1102, 0.1102, 0.1102], ["Rh", "4a", 0.4137, 0.4137, 0.4137], ["P", "4a", 0.8269, 0.8269, 0.8269]], "relaxed_in": "r²SCAN", "before_relaxation": {"source": "a calculated one from the Open Quantum Materials Database", "space_group": "P2_13", "cell": {"a": 6.206}, "sites": [["Ca", "4a", 0.1082, 0.1082, 0.1082], ["Rh", "4a", 0.4139, 0.4139, 0.4139], ["P", "4a", 0.8247, 0.8247, 0.8247]]}}, "values": {"formation_energy_eV_per_atom": -1.158, "energy_above_hull_meV_per_atom": 0, "cohesive_energy_eV_per_atom": 4.79, "band_gap_eV": 0.0, "states_at_fermi_level_per_eV_per_atom": 0.21, "unenhanced_sommerfeld_coefficient_mJ_per_K2_per_mol_of_atoms": 0.5, "density_g_per_cm3": 4.93, "volume_Å3_per_atom": 19.55, "magnetic_order": "none", "dimensions_of_bonding": 3, "is_polar": false, "nearest_neighbours_Å": {"Rh–P": 2.25, "Ca–P": 3.03}, "neighbours": {"Ca": "4 P at 3.03 Å [CaP₄, all to one side, with angles of 79 and 117°]", "Rh": "3 P at 2.25 Å [RhP₃ trigonal plane]", "P": "3 Rh at 2.25 Å and 4 Ca at 3.03 Å"}, "shortest_distances_of_other_pairs_Å": {"Ca–Rh": 3.18, "Ca–Ca": 3.79, "Rh–Rh": 3.84}, "lowest_mixture_of_other_formulas": [{"formula": "Ca5Rh19P12", "space_group": "P-62m", "share_of_atoms": 0.462, "formation_energy_eV_per_atom": -1.03, "structure_is_from": "the Materials Project"}, {"formula": "Ca3Rh2P2", "space_group": "Pbcm", "share_of_atoms": 0.314, "formation_energy_eV_per_atom": -1.096, "structure_is_from": "Alexandria"}, {"formula": "Ca3P2", "space_group": "C2/m", "share_of_atoms": 0.224, "formation_energy_eV_per_atom": -1.334, "structure_is_from": "OQMD"}], "energy_above_that_mixture_meV_per_atom": -39}, "notes_on_the_results": {"notes": ["Through its 4 P, Ca shares edges with 3 Rh, and corners with 12 Ca (Ca–P–Ca 77 to 134°) and 6 Rh. Through its 3 P, Rh shares edges with 3 Ca, and corners with 6 Ca and 6 Rh (Rh–P–Rh 117°).", "The relaxed crystal is itself among the listed phases, one from OQMD.", "No lower state came from starting with parallel spins.", "Its electrons could fill whole bands, but these overlap the next by at least 0.85 eV."]}, "run_times": {"relaxation_and_ground_state": ["The learned potential PET-MAD, first guess at the structure, which DFT may not use (12 atoms): 17 s on 4 vCPUs (Intel Xeon).", "r²SCAN single point, 5 runs (12 atoms): from 11 s (128 k-points, light settings) to 22 s (432 k-points) on 4 vCPUs (AMD EPYC), summing to 84 s.", "r²SCAN relaxation (12 atoms, 250 k-points, 5 steps): 11 s on 16 vCPUs (AMD EPYC).", "r²SCAN single point with band energies (12 atoms, 250 k-points, bands at 60 k-points): 10 s on 16 vCPUs (AMD EPYC).", "Together these used 12 vCPU-minutes."]}}